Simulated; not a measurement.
{"formula": "Sr2AlGe3", "space_group": "Fmmm", "property": "orbital make-up of the electronic states", "method": {"name": "r²SCAN, with Löwdin's projections of the states", "program": "our DFT code", "known_error": "In our tests on 61 crystals, our DFT code and VASP agreed within 0.05 eV on a centre and 1 point on a share nine times in ten, but another choice of orbitals often changes a share by 10 to 60% of itself, and typically moves a centre by 0.1 eV, or by 0.3 for an early metal's d and 0.7 for a metal's p."}, "notes": ["Our DFT code projects the states on free atoms' orbitals, made orthogonal by Löwdin's method, and our own script averages over energy, so counts and shares are approximate.", "A shell's centre is the mean energy of the middle 80% of its filled states, over all its element's atoms, and its marks are the means around their 10% and 90% points. Its count includes its share of the bonds, so a formally empty shell has one too.", "Energies are from the Fermi level, and states are counted down to −17 eV. A shell may have gaps between its marks, so its centre is a mean and needn't be a level. Weight in a distant band can pull a mark far out, and the centre too.", "Densities of states are of both spins, and are converged to about 5%, except beside narrow peaks and in dips. Those at the Fermi level are averaged over about 0.1 eV, so beside a steep edge they take in its tail.", "The rest of the states lies in shells that aren't named, such as most elements' outer s, or in no orbital, as between the atoms. Most metals' empty p shells aren't projected on, so their neighbours' counts and shares take in part of that weight.", "The empty d shell of Sr is projected on for the shares, and not for the counts.", "The d shell of Sr is wide enough to take in part of the neighbours' states, so its weight at the Fermi level can be too high."], "values": {"filled_shells": {"Al 3p": {"electrons_per_atom": 2.4, "centre_eV": -3.45, "lower_mark_eV": -9.2, "upper_mark_eV": -0.7}, "Ge 4s": {"electrons_per_atom": 1.4, "centre_eV": -8.95, "lower_mark_eV": -11.0, "upper_mark_eV": -3.5}, "Ge 4p": {"electrons_per_atom": 3.3, "centre_eV": -3.0, "lower_mark_eV": -6.9, "upper_mark_eV": -0.8}}, "states_at_the_fermi_level_per_eV_per_atom": 0.44, "mean_states_per_eV_per_atom_in_ranges_from_the_fermi_level": {"−1.5 to 0 eV": 0.35, "−0.3 to 0 eV": 0.46, "0 to 0.3 eV": 0.47, "0 to 1.5 eV": 0.45}, "shares_at_the_fermi_level_percent": {"Ge 4p": 36, "Sr 4d": 30, "Ge 4s": 14, "Al 3p": 12, "the rest": 8}, "states_at_the_fermi_level_per_eV_per_atom_of_its_element": {"Sr 4d": 0.39, "Al 3p": 0.31, "Ge 4s": 0.12, "Ge 4p": 0.32}}, "structure": {"cell": {"a": 8.973, "b": 9.303, "c": 14.681}, "sites": [["Sr", "8f", 0.25, 0.25, 0.25], ["Sr", "8h", 0, 0.2382, 0], ["Al", "8i", 0, 0, 0.335], ["Ge", "8i", 0, 0, 0.1656], ["Ge", "16n", 0.2406, 0, 0.4145]], "relaxed_in": "r²SCAN", "starting_structure": "a calculated one from the Alexandria database"}, "ground_state": {"method": "r²SCAN", "program": "our DFT code", "energy_above_hull_meV_per_atom": 92, "magnetic_order": "none"}, "notes_on_the_results": {"notes": ["Within 1.5 eV of the Fermi level the density of states, per eV and atom and averaged over about 0.1 eV, is highest (0.55) at +1.35 eV. Within 1.5 eV of the Fermi level it is lowest (0.29) at −0.65 eV.", "The remaining notes are on the crystal's structure and ground state.", "Another structure of this formula, one from Alexandria in space group Pnma, lies 85 meV per atom below the crystal."]}, "run_times": {"this_property": ["Our DFT code, r²SCAN single point with density of states, 2 runs (12 atoms, 6×6×6 k-mesh, 11×11×11 k-mesh for the density of states): 56 to 57 s each on 16 vCPUs (Intel Xeon).", "Of these, the runs added for the analysis of the shells (methods run: r²SCAN) used 15 vCPU-minutes.", "Of these, the runs added for the analysis of the Fermi level (methods run: r²SCAN) used 15 vCPU-minutes.", "A calculation may also rest on runs that weren't added for it."]}}